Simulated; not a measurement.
{"formula": "Th2Re2Si2C", "space_group": "C2/m", "property": "Seebeck coefficient against doping and temperature", "of": {"carriers": "holes"}, "method": {"name": "Boltzmann equation at a constant relaxation time, on HSE06's bands with spin–orbit coupling, as our own script fitted them to its levels and r²SCAN's", "program": "The DFT code and BoltzTraP2 26.3.1", "known_error": "In our tests on five undoped semimetals at 300 K, it had the wrong sign in two, and missed the measured coefficients by 8 to 79 μV/K, while it gave another, Fe₂VAl, a false gap of about 1 eV. In later tests with the DFT code on ScAs and WSi₂, whose bands overlap by over 1 eV, it had the right signs, and missed their small coefficients by up to 7 μV/K. Our only test on a doped crystal whose bands overlap by over 0.1 eV in r²SCAN was Cu₃SbSe₄, which is really a semiconductor, and there it missed measured coefficients by up to 370 μV/K."}, "notes": ["BoltzTraP2 interpolated the bands from 608 k-points that symmetry leaves distinct, and misses further points near the edges by about 1 meV.", "Each mass is that of one parabolic band with as many holes and the same conductivity or Seebeck coefficient. Those are of the holes alone, and count the undoped crystal's own among them.", "The values without an axis are for grains of all orientations side by side. In so low a symmetry the axes are the conductivity's principal ones, which are found anew at each doping and temperature.", "While one sign of carrier conducts, the coefficient depends on how the relaxation time changes with energy, and not on its length. The second set of values has scattering in proportion to the density of states, which in doped crystals missed measurements by more, nearly always falling short, and sometimes had the wrong sign. Among undoped semimetals it had the measured sign in CoSi, NbP, NbAs, TaAs and ScAs, but on r²SCAN's bands not in Fe₂VAl.", "Doping only moves the Fermi level in the static crystal's bands, which is crude at 10²¹ per cm³. Phonon drag and polarons are left out, and whether the crystal can be so doped or so heated isn't calculated."], "caution": "Some of these results are doubtful; see the notes after them.", "values": {"net_doping_per_cm3": [1e+18, 1e+19, 1e+20, 1e+21], "seebeck_coefficient_microvolt_per_K": {"300 K": [-16, -15, -11, 33], "600 K": [-17, -16, -10, 42], "900 K": [-15, -14, -9, 40]}, "seebeck_coefficient_with_scattering_by_density_of_states_microvolt_per_K": {"300 K": [14, 14, 12, 2], "600 K": [2, 2, 2, 3], "900 K": [-2, -2, -2, 2]}, "seebeck_coefficient_by_axis_microvolt_per_K": {"best conducting": {"300 K": [-26, -26, -20, 43], "600 K": [-26, -26, -18, 51], "900 K": [-23, -22, -15, 43]}, "second": {"300 K": [-30, -30, 17, 28], "600 K": [-50, -50, -46, 50], "900 K": [-61, -61, -58, 70]}, "third": {"300 K": [15, 15, -26, 21], "600 K": [35, 35, 37, 13], "900 K": [53, 53, 55, -9]}}, "conductivity_over_relaxation_time_1e18_per_ohm_m_s": {"300 K": [36, 36, 35, 46], "600 K": [40, 40, 40, 48], "900 K": [47, 46, 46, 51]}, "conductivity_over_relaxation_time_by_axis_1e18_per_ohm_m_s": {"best conducting": {"300 K": [47, 46, 44, 59], "600 K": [53, 52, 51, 62], "900 K": [62, 62, 61, 68]}, "second": {"300 K": [31, 31, 32, 48], "600 K": [36, 36, 34, 49], "900 K": [42, 42, 41, 51]}, "third": {"300 K": [31, 31, 30, 30], "600 K": [33, 33, 34, 31], "900 K": [36, 36, 37, 35]}}, "undoped_seebeck_coefficient_microvolt_per_K": {"300 K": -16, "600 K": -17, "900 K": -15}, "undoped_seebeck_coefficient_with_scattering_by_density_of_states_microvolt_per_K": {"300 K": 14, "600 K": 2, "900 K": -2}, "undoped_seebeck_coefficient_by_axis_microvolt_per_K": {"best conducting": {"300 K": -26, "600 K": -26, "900 K": -23}, "second": {"300 K": -30, "600 K": -50, "900 K": -61}, "third": {"300 K": 15, "600 K": 35, "900 K": 53}}, "undoped_conductivity_over_relaxation_time_1e18_per_ohm_m_s": {"300 K": 36, "600 K": 40, "900 K": 47}, "undoped_conductivity_over_relaxation_time_by_axis_1e18_per_ohm_m_s": {"best conducting": {"300 K": 47, "600 K": 53, "900 K": 62}, "second": {"300 K": 31, "600 K": 36, "900 K": 42}, "third": {"300 K": 31, "600 K": 33, "900 K": 36}}, "undoped_carriers_of_each_sign_per_cm3": {"300 K": 2.8e+20, "600 K": 3.6e+20, "900 K": 4.9e+20}, "fermi_level_below_the_valence_band_top_eV": {"300 K": [0.19, 0.19, 0.21, 0.35], "600 K": [0.2, 0.2, 0.21, 0.34], "900 K": [0.2, 0.2, 0.21, 0.33]}, "conductivity_mass_in_electron_masses": {"300 K": [0.41, 0.41, 0.42, 0.64], "600 K": [0.48, 0.48, 0.49, 0.67], "900 K": [0.57, 0.58, 0.59, 0.74]}, "seebeck_mass_in_electron_masses": {"300 K": [0.63, 0.63, 0.65, 1.3], "600 K": [0.79, 0.79, 0.81, 1.1], "900 K": [0.93, 0.93, 0.95, 1.1]}, "highest_power_factor_over_relaxation_time_1e10_W_per_m_K2_s": {"300 K": 4.9, "600 K": 8.4, "900 K": 8.3}, "doping_at_that_power_factor_per_cm3": {"300 K": 1e+21, "600 K": 1e+21, "900 K": 1e+21}, "seebeck_coefficient_at_that_power_factor_microvolt_per_K": {"300 K": 33, "600 K": 42, "900 K": 40}, "overlap_of_these_bands_eV": 0.33}, "structure": {"cell": {"a": 11.156, "b": 4.236, "c": 7.018, "beta": 128.49}, "sites": [["Th", "4i", 0.4381, 0, 0.1736], ["Re", "4i", 0.2065, 0, 0.3075], ["Si", "4i", 0.1608, 0, 0.6076], ["C", "2a", 0, 0, 0]], "relaxed_in": "r²SCAN", "starting_structure": "a calculated one from the Open Quantum Materials Database"}, "ground_state": {"method": "r²SCAN", "program": "dft", "energy_above_hull_meV_per_atom": 0, "magnetic_order": "none"}, "notes_on_the_results": {"notes": ["The bands are r²SCAN's, corrected by a fit to HSE06's own levels at 81 k-points. Near the edges the fit misses a point that is left out of it by about 10 meV, on average.", "The bands have an overlap of 0.33 eV, against an overlap of 0.37 eV in r²SCAN with spin–orbit coupling. A narrow gap or an overlap can change much with the method, and these results with it. HSE06 places f bands only roughly, so these results would be unreliable if the narrow f bands of Th lay near a band edge, which this calculation doesn't tell.", "Within 0.3 eV of their top, the valence bands have maxima at a point near k = (0.89, 0.17, −0.38) (2 valleys). Here k is in the reciprocal axes of the conventional cell. Valleys with a barrier of under 15 meV between them count as one.", "If the real crystal has a gap, even HSE06 may leave it too narrow or closed, since the structure was relaxed without one, which can move the bonds that set it.", "The undoped crystal's own electrons and holes change the coefficient by 10 μV/K or more up to 10²⁰ per cm³ at 300 K, up to 10²¹ at 600 K and up to 10²¹ at 900 K, and the second set's often at heavier doping and lower temperature too. Those values, of which some even have their sign reversed, hang on the overlap, and on giving electrons and holes the same relaxation time.", "The undoped values hang on the overlap, and the coefficient above all on the assumption that electrons and holes have the same relaxation time. At 300 and 600 K the two sets disagree even in its sign, so the bands alone don't settle it.", "The highest power factor is sought among the dopings of 10¹⁷ to 10²¹ per cm³ that give the coefficient the carriers' own sign, and leave the Fermi level within 0.5 eV of the overlap. At 300, 600 and 900 K it is still rising at one of those limits. At 300, 600 and 900 K its coefficient is under 100 μV/K in size, so the carriers' own conduction of heat would leave a poor thermoelectric."]}, "run_times": {"this_property": ["r²SCAN+SOC single point with band energies, 8 runs (7 atoms, 400 k-points): from 11 s (bands at 15 k-points) to 38 s (bands at 135 k-points) on 16 vCPUs, summing to 3.8 min.", "Gaussian-process model of a hybrid's correction to the bands, 4 runs: 1 to 2 s each on 4 vCPUs (AMD EPYC), summing to 5 s.", "HSE06+SOC single point with band energies, 3 runs (7 atoms, 45 k-points, light settings): from 66 s (bands at 20 k-points) to 91 s (bands at 26 k-points) on 16 vCPUs (Intel Xeon), summing to 3.8 min.", "BoltzTraP2, band interpolation and Boltzmann transport (7 atoms, 6 bands, 608 irreducible k-points): 6 s on 4 vCPUs (AMD EPYC).", "BoltzTraP2, band interpolation and search for valleys (7 atoms, 6 bands, 608 irreducible k-points): 5 s on 4 vCPUs (AMD EPYC).", "Together these used 2.0 vCPU-hours."]}}